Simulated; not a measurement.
{"step": "Ir(CH2CHCH2)2* → Ir(CH2CHCH2)(CH2CHCH)* + H*", "face": "Ir(111)", "about": "Part of a network of reactions for the thermal atomic layer deposition of Ir on itself. The slab was cut from the crystal at rev-vdW-DF2's lattice (a = 3.859 Å), and is 11.1 Å thick, with its lowest 67% of atoms held. In rev-vdW-DF2's tests of this slab with Cl, CO and an adatom, a finer k-mesh than the energies' moved an energy of adsorption by up to 0.02 eV (1.0%), a wider cell (where the site was the same) by 0.05 eV (2.3%), and more held layers by 0.06 eV (2.9%), where the percentages are of those energies' mean size.", "method": "Plane-wave PAW DFT in our DFT code. rev-vdW-DF2 made the structures and vibrations, from starts that learned potentials proposed, and r²SCAN+rVV10, optB88-vdW and RPBE are single points on those structures. optB88-vdW is close kin to rev-vdW-DF2, so their agreement shows little, and RPBE has no dispersion, so it binds large fragments too weakly. A star marks what is adsorbed. Each fragment is alone in its cell on a clean face, where a film that grows is crowded and rough. Energies are electronic, with no zero-point energy unless they say so. The slab is Ir96, with its lowest 64 atoms held, in a cell of 1.03 nm² by 30 Å, with a dipole correction. Its k-mesh is 2×2 shifted for structures and 3×3 shifted for energies, which are extrapolated from a Gaussian smearing of 0.2 eV. Each energy had a search for lower electronic states. rev-vdW-DF2's also tested for a magnet, and the other methods have spin only where it found one. Wavenumbers are with the slab held still, so by the reduced mass the stretch of a bond to one of its atoms is too low, by up to about half where that atom is much the lighter. Reactants and products are each at their lowest found, and apart, from runs that aren't among those timed here. Atoms count as bonded within 1.22 times the sum of their covalent radii plus 0.1 Å, and hollows of different stacking aren't told apart.", "search": "The learned potential PET-MAD began 18 scans and 40 guesses with the bonds half made, and refined the lowest, which it also tried at 24 other places. Another learned potential climbed from 32 copies of the lowest tops. A second search began from a low pose of Ir(CH2CHCH2)2* that DFT had relaxed. DFT tried 5 of the lowest paths, and a lower one may exist. Moves between sites and conformers are taken to be faster than the step. One calculator jumped between all these structures, which is the likely cause of any warning on its trajectory's energy.", "known_errors": ["Against 15 barriers of small molecules on Ru, Rh, Ir and NiAl, derived from measurements (three are those of functionals that match molecular beams, one of them RPBE), the mean absolute error was 0.41 eV (46% of the mean size) in rev-vdW-DF2, 0.50 (55%) in r²SCAN+rVV10, 0.35 (39%) in optB88-vdW and 0.16 (18%) in RPBE. On average rev-vdW-DF2 put the 7 from the gas 0.56 eV (77%) too low, the 5 splittings on the surface 0.29 eV (31%) too low and the 3 recombinations 0.28 eV (22%) too high. In rev-vdW-DF2, 29 differences between them of over 0.2 eV (0.87 on average) were 58% off, and 86% had the right sign. So rev-vdW-DF2 missed our pass mark (0.2 eV and 25%, with differences under 50% off and 85% right in sign). RPBE met it. Trends between faces are barely tested. No measured case had a halogen, a precursor or a large ligand, or was on Mo or a silicide.", "In all 26 whole reactions that were checked against tabulated enthalpies (of metal halides, carbonyls and RuO₄), all four methods put the way from the gaseous precursor to the film too far uphill, by a mean 1.6 to 1.9 eV a molecule (47% to 57% of the mean size). Their spread doesn't show this error, and how it's shared among the steps is unknown.", "A random 162 steps were searched again on PET-MAD alone, about three times as hard and from another seed. In rev-vdW-DF2 its top was over 0.1 eV lower (about 14% of a typical barrier) in 24, and that much higher in 11. Only 10 of the lower ones were converged saddles that lead to the products, and those were at most 0.5 eV lower.", "As a test of the program alone, VASP made r²SCAN+rVV10 single points on the same structures for 1099 steps of smaller fragments without spin. Its barriers differed from our DFT code's by a mean 0.004 eV (0.6% of their mean size), and by at most 0.03."], "outcome": "The top is a saddle that was converged on DFT's forces, with a negative curvature along its mode. DFT relaxations from its two sides gave the structures before and after it. Those could stop at 0.05 eV/Å, so either may be a shelf and no true minimum.", "top_above_the_reactants_eV": {"rev-vdW-DF2": 0.4, "r²SCAN+rVV10": 0.34, "optB88-vdW": 0.51, "RPBE": 0.5, "range": "0.17 eV, 39% of their mean size (0.17 eV without RPBE)"}, "reaction_energy_eV": {"rev-vdW-DF2": -0.34, "r²SCAN+rVV10": -0.47, "optB88-vdW": -0.29, "RPBE": -0.25, "range": "0.22 eV, 65% of their mean size (0.18 eV without RPBE)", "signs": "agree"}, "rates": {"about": "By transition-state theory, at kT/h over the highest in free energy of the top and the two sides, with no tunnelling, diffusion or count of equivalent paths. Where two fragments meet, a constant is per site, and is to be multiplied by both coverages. The adsorbate's atoms vibrate harmonically on a rigid slab, with imaginary modes and those under 50 cm⁻¹ raised to that, which understates the entropy of what is loosely bound.", "°C": [200, 300, 400], "forward": {"rev-vdW-DF2_zero_point_change_to_the_top_eV": -0.13, "rev-vdW-DF2_prefactor_over_the_top_at_300_°C_per_s": "3.3e+12", "log10_rate_constant_per_s": {"rev-vdW-DF2": [9.6, 10.1, 10.5], "r²SCAN+rVV10": [10.3, 10.7, 11.0], "optB88-vdW": [8.4, 9.2, 9.7], "RPBE": [8.5, 9.3, 9.8], "range": [1.9, 1.5, 1.3], "range_without_RPBE": [1.9, 1.5, 1.3]}}, "backward": {"rev-vdW-DF2_zero_point_change_to_the_top_eV": -0.02, "rev-vdW-DF2_prefactor_over_the_top_at_300_°C_per_s": "3.8e+12", "log10_rate_constant_per_s": {"rev-vdW-DF2": [4.9, 6.2, 7.2], "r²SCAN+rVV10": [4.2, 5.7, 6.7], "optB88-vdW": [4.2, 5.7, 6.7], "RPBE": [4.7, 6.1, 7.1], "range": [0.7, 0.5, 0.5], "range_without_RPBE": [0.7, 0.5, 0.5]}}}, "in_rev-vdW-DF2": {"apart": {"Ir(CH2CHCH2)2*": "Ir to 3 Ir; C to 1 Ir (×3)", "Ir(CH2CHCH2)(CH2CHCH)*": "Ir to 3 Ir; C to 1 Ir (×4)", "H*": "H to 1 Ir"}, "along_the_path": {"before": {"eV_against_the_top_on_the_structures_mesh": -0.35, "parting_C7–H8_Å": 1.1, "bonded": "Ir to 3 Ir; C to 1 Ir (×3)"}, "top": {"eV_against_the_top_on_the_structures_mesh": 0.0, "parting_C7–H8_Å": 1.48, "bonded": "Ir to 3 Ir; C to 1 Ir (×2); C to 2 Ir; H to 1 Ir"}, "after": {"eV_against_the_top_on_the_structures_mesh": -0.38, "parting_C7–H8_Å": 2.4, "bonded": "Ir to 3 Ir; C to 1 Ir (×2); C to 2 Ir; H to 1 Ir"}}, "at_the_top": {"bonds_to_the_slab_Å": {"Ir1–Ir(s)": [2.45, 2.54, 2.86], "C5–Ir(s)": [2.17], "C7–Ir(s)": [2.08, 2.24], "H8–Ir(s)": [1.67], "C15–Ir(s)": [2.15]}, "own_bonds_Å": {"Ir1–C2": 2.06, "C2–C5": 1.49, "C5–C7": 1.49, "Ir1–C10": 2.12, "Ir1–C13": 2.17, "C10–C13": 1.43, "C13–C15": 1.47}, "bader_charge_e": -0.13, "bader_charges_e": {"Ir1": 0.29, "C2": -0.12, "C5": -0.07, "C7": -0.2, "C10": -0.13, "C13": -0.07, "C15": -0.09}, "work_function_eV": {"clean": 5.75, "with_it": 4.44}, "d_band_centre_of_the_bonded_atoms_when_clean_eV": -2.13, "largest_move_of_a_slab_atom_Å": 0.2, "wavenumbers_cm-1": "700i 67 70 108 130 145 149 200 257 303 357 410 415 462 463 526 564 592 626 708 714 762 879 888 921 932 949 956 991 1047 1057 1084 1103 1142 1173 1189 1269 1350 1380 1404 1440 1924 2906 2919 2923 2932 2974 2990 2998 3012 3081", "structure_Å": "Ir1 0.00 0.00 2.02; C2 -1.26 -1.18 3.15; H3 -0.65 -1.93 3.69; H4 -1.77 -0.53 3.89; C5 -2.23 -1.75 2.17; H6 -3.27 -1.51 2.43; C7 -2.11 -3.18 1.75; H8 -0.66 -3.46 1.81; H9 -2.28 -3.96 2.52; C10 0.96 0.33 3.88; H11 1.71 -0.44 4.07; H12 0.24 0.50 4.69; C13 1.29 1.42 3.02; H14 0.72 2.36 3.11; C15 2.58 1.52 2.31; H16 3.27 0.72 2.58; H17 3.06 2.50 2.45; Ir(s) -1.95 -0.97 0.17; Ir(s) 0.89 -1.11 0.02; Ir(s) -0.62 1.45 0.02; Ir(s) -0.57 -3.42 0.15; Ir(s) -3.30 -3.41 0.07; Ir(s) 2.16 1.34 0.20"}}, "run_times": ["a search for a fragment's poses with the learned potential PET-MAD (113 atoms): 916 s on 16 vCPUs (AMD EPYC).", "a search for a step's saddles with the learned potential PET-MAD, 2 runs (113 atoms): 901 to 1,851 s each on 16 vCPUs (AMD EPYC).", "rev-vdW-DF2 search for a saddle and its ends in our DFT code, with the learned potential PET-MAD choosing the steps, 2 runs (113 atoms): 1,395 to 2,306 s each on 16 vCPUs (AMD EPYC).", "rev-vdW-DF2 relaxation of a slab in our DFT code (96 atoms): 58 s on 16 vCPUs (AMD EPYC).", "rev-vdW-DF2 single point on a slab in our DFT code, with a search for lower electronic states, 3 runs (96 to 113 atoms): 37 to 683 s each on 16 vCPUs (AMD EPYC).", "r²SCAN+rVV10 single point on a slab in our DFT code, with a search for lower electronic states, 2 runs (96 to 113 atoms): 276 to 335 s each on 16 vCPUs (AMD EPYC).", "optB88-vdW single point on a slab in our DFT code, with a search for lower electronic states, 2 runs (96 to 113 atoms): 70 to 166 s each on 16 vCPUs (AMD EPYC, Intel Xeon).", "RPBE single point on a slab in our DFT code, with a search for lower electronic states, 2 runs (96 to 113 atoms): 52 to 221 s each on 16 vCPUs (AMD EPYC, Intel Xeon).", "searches for saddles and their ends with a learned potential, and not DFT (113 atoms): 32 s on one shared H100.", "rev-vdW-DF2 force constants of an adsorbate by finite differences in our DFT code, 3 runs (113 atoms): 812 to 2,089 s each on 16 vCPUs (AMD EPYC, Intel Xeon)."]}